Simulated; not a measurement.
{"formula": "PuIBrF", "space_group": "R3m", "property": "relaxed structure and formation energy", "method": {"name": "r²SCAN+rVV10", "program": "dft", "known_error": "On compounds of Pa to Cm in our tests, with or without rVV10, it missed over 50 measured formation enthalpies by 0.07 to 0.08 eV per atom and 147 volumes by 2.2% on average."}, "notes": ["A learned potential took the relaxation's first steps, and DFT finished it. No distortion of lower symmetry was looked for, except any that an order of spins or orbitals brings, so the crystal may be unstable against one.", "The values with spin–orbit coupling rest on a further run, with no atom moved and the spins started along c. All the others leave it out. With Pa to Cm we haven't tested the coupling's effect on the formation energy against measurement, and it can differ much between functionals and between programs.", "The hull is built from a list of measured and predicted phases of these elements, in the same method. Most of those were relaxed by a learned potential and then loosely by DFT, which in a few left the potential's cell as it was.", "In our tests the cohesive energies of Th to Cm missed by up to 1 eV per atom.", "The density takes Pu's mass number as 244.", "Our list of phases has no other structure of this formula, so none was compared.", "A partly filled 5f shell has several states in r²SCAN, and a calculation can end in one that is up to 0.1 eV per atom above the lowest, with another gap and another ranking of the magnetic orders.", "The moments on plutonium are the spins alone, without the orbital moment, which opposes the spin and is usually as large or larger. The real moments on plutonium, and their order, may be quite different, or they may vanish. With five 5f electrons plutonium's real moment is about 1 μB at most, and with six it is zero, so a larger spin here doesn't mean a larger real moment.", "Plutonium has no stable isotope, so this crystal is radioactive.", "r²SCAN+rVV10 can choose the wrong magnetic order, or give one to a crystal that really has none."], "caution": "Some of these results are doubtful; see the notes after them.", "values": {"formation_energy_eV_per_atom": -2.542, "energy_above_hull_meV_per_atom": 0, "cohesive_energy_eV_per_atom": 4.42, "band_gap_eV": 0.55, "gap_is_direct": true, "least_direct_gap_eV": 0.55, "density_g_per_cm3": 7.06, "volume_Å3_per_atom": 27.64, "magnetic_order": "ferromagnetic", "kind_of_order_is_decided_in_this_method": false, "net_moment_μB_per_formula_unit": 5.0, "formation_energy_with_spin_orbit_eV_per_atom": -2.512, "band_gap_with_spin_orbit_eV": 0.47, "dimensions_of_bonding": 2, "is_polar": true, "nearest_neighbours_Å": {"Pu–F": 2.4, "Pu–Br": 3.06, "I–F": 3.26}, "neighbours": {"Pu": "3 F at 2.40 Å, 3 Br at 3.06 Å and 3 I at 3.26 Å", "I": "3 F at 3.26 Å and 3 Pu at 3.26 Å", "Br": "3 Pu at 3.06 Å", "F": "3 Pu at 2.40 Å"}, "lowest_mixture_of_other_formulas": [{"formula": "PuBr2F", "space_group": "R3m", "share_of_atoms": 0.5, "formation_energy_eV_per_atom": -2.703, "structure_is_from": "Alexandria"}, {"formula": "PuI3", "space_group": "Cmcm", "share_of_atoms": 0.333, "formation_energy_eV_per_atom": -1.414, "structure_is_from": "the Materials Project"}, {"formula": "PuF3", "space_group": "P6_3cm", "share_of_atoms": 0.167, "formation_energy_eV_per_atom": -4.221, "structure_is_by_analogy": true}], "energy_above_that_mixture_meV_per_atom": -16}, "structure": {"cell": {"a": 4.16, "c": 22.136}, "sites": [["Pu", "3a", 0, 0, 0], ["I", "3a", 0, 0, 0.2335], ["Br", "3a", 0, 0, 0.4192], ["F", "3a", 0, 0, 0.6663]], "relaxed_in": "r²SCAN+rVV10", "before_relaxation": {"source": "a calculated one from the Alexandria database", "space_group": "R3m", "cell": {"a": 4.174, "c": 24.072}, "sites": [["Pu", "3a", 0, 0, 0], ["I", "3a", 0, 0, 0.2407], ["Br", "3a", 0, 0, 0.4137], ["F", "3a", 0, 0, 0.6663]]}}, "notes_on_the_results": {"notes": ["Through its 3 I, 3 Br and 3 F, Pu shares faces with 6 Pu.", "The strongest bonds, judged by their lengths, form layers, and the shortest contact between those is I–Br at 4.06 Å.", "The formation energy is relative to distorted δ-Pu (not its usual form, antiferromagnetic in r²SCAN+rVV10, unlike the real metal), solid I₂, solid Br₂ and F₂ molecules.", "The magnetic order is undecided, since an order that lay near or below parallel spins in rougher runs has no final run on this structure.", "A distortion to a lower symmetry strains the crystal by up to 0.4% and shifts atoms by up to 0.02 Å, which is averaged out in the structure that is given. Before that averaging, Pu has 3 F (1 at 2.39 and 2 at 2.41 Å).", "The band gap is direct, at the zone-boundary point k = (0.5, 0, 0.5). Both edges of the gap belong to the majority spin. The conduction bands are as low at a point near k = (0.28, 0, 1.29), to within 0.01 eV. r²SCAN puts the filled 5f levels of plutonium too high and the empty ones too low, so the real gap may be much wider than r²SCAN's, as it was by 1.5 to 2 eV in our tests of three dioxides. Here k is in the reciprocal axes of the conventional cell.", "Spin–orbit coupling changes the gap by at most a third, and on average narrows the direct gaps by under a third of the least one, so the bands are taken not to be inverted by it."]}, "run_times": {"relaxation_and_ground_state": ["The learned potential PET-OMat, first guess at the structure, which DFT may not use (4 atoms): 8 s on 4 vCPUs (AMD EPYC).", "r²SCAN+rVV10 single point, 18 runs (spin-polarised): from 25 s (4 atoms, 108 k-points, light settings) to 4.3 min (4 atoms, 405 k-points) on 4 vCPUs (Intel Xeon), summing to 20 min.", "r²SCAN+rVV10 single point, 3 runs (spin-polarised, light settings): from 11 s (8 atoms, 100 k-points) to 92 s (16 atoms, 64 k-points) on 16 vCPUs, summing to 1.9 min.", "r²SCAN+rVV10 relaxation, 9 runs (spin-polarised): from 22 s (4 atoms, 392 k-points, 2 steps) to 5.3 min (8 atoms, 216 k-points, 6 steps) on 16 vCPUs, summing to 23 min.", "r²SCAN+rVV10 single point with band energies (4 atoms, 384 k-points, bands at 311 k-points, spin-polarised): 44 s on 16 vCPUs (AMD EPYC).", "r²SCAN+rVV10 single point with band energies, 2 runs (4 atoms, spin-polarised): 77 s (108 k-points, bands at 17 k-points) and 2.4 min (384 k-points, bands at 28 k-points) on 4 vCPUs (Intel Xeon).", "r²SCAN+rVV10+SOC single point with band energies, 2 runs (4 atoms, 108 k-points): 82 s (bands at 17 k-points) and 2.0 min (with a search for the band edges over many further k-points) on 16 vCPUs.", "Together these used 9.3 vCPU-hours."]}}